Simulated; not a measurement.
{"material": "Ir(111) on LaPO₄(001) (monazite structure)", "family": "metal films on oxides and halides", "design": {"metal": "Ir(111)", "substrate": "LaPO4(001)"}, "interface": "Ir(111) on LaPO₄(001) (monazite structure)", "metal_structure": "fcc", "model": "A clean film on a clean face, at 0 K. It is strained to a common cell with at least six of its atoms to a layer, and never to a smaller one or a multiple of that, even where the two lattices match, so it usually meets the face at many different sites. The work of adhesion is the work to part them, or twice the metal's surface energy if that is less. The contact angle follows from it by the Young–Dupré equation.", "method": "r²SCAN+rVV10 with PAW at 450 eV, in the DFT code. The learned potential PET-MAD searched for the face's reconstruction and the film's placing, and DFT relaxed the lowest that it found, with the ceramic's lower half held and the film's outer layers rigid. There is no dipole correction. Each material's crystal and surface energy, and an insulator's band edges, were calculated once beforehand, and aren't among this design's timed runs.", "check_against_measurements": {"summary": "The work of adhesion was compared with published wetting, mostly read at second hand (Harding 1970, Ogino 1973, Li 1992, Gladkikh 2015, and others). Nearly all is of liquid drops, whose works were divided by 0.78, the median ratio of the liquids' measured tensions to the calculated surface energies. On 46 pairs, changes were 0.73 J/m² off, against 0.84 for predicting none, but changes of substrate alone were no better than predicting none, and Fe, Co and Ni on silica came out about 1 J/m² too low. So the least change is supported only for a change of metal. A single contact angle, fitted to all pairs, does better, at 0.60. Pairs that reacted in the laboratory were left out, though some are allowed here, such as Ti on MgO. The angle was not scored, and the height and the barrier are unchecked. Three pairs that were found later, on Y₂O₃ and BaTiO₃, were missed by 0.4 to 0.6 J/m², and leave those figures nearly as they are. Only 16 of the listed crystals were compared, so the rest are unchecked, as are films of Sb, Bi and compounds.", "properties": {"work of adhesion": {"bar": "missed, with an error in a change of 0.73 J/m² where at most 0.45 was allowed, and 73% of signs right where 80% were needed", "least_change_taken_as_resolved": "0.8 J/m²"}}, "failed": {"a work of adhesion's change between two substrates": "an error in a change of 0.68 J/m², against a bar of 0.45 and 0.60 for predicting no change"}}, "work_of_adhesion_J_per_m2": 0.93, "work_to_part_J_per_m2": 0.93, "work_to_part_before_sides_relax_J_per_m2": 1.19, "work_to_part_by_PET_MAD_J_per_m2": 0.5, "contact_angle_degrees": 133, "metal_surface_energy_J_per_m2": 2.91, "ceramic_surface_energy_mean_of_both_faces_J_per_m2": 0.88, "first_layer_above_highest_ceramic_atom_angstrom": 2.02, "first_layer_to_nearest_ceramic_atom": {"Ir–O": {"least_angstrom": 2.07, "mean_angstrom": 2.92}, "Ir–P": {"least_angstrom": 3.23, "mean_angstrom": 3.83}, "Ir–La": {"least_angstrom": 3.28, "mean_angstrom": 3.79}}, "in_the_top_angstrom_of_a_cell_of_the_bare_face": "3 O and 1 P", "area_angstrom2": 91.8, "film_principal_strains": [0.0451, -0.0148], "angle_as_laid_between_film_shortest_in_plane_bond_and_face_shortest_repeat_degrees": 10.3, "k_mesh": [4, 2, 1], "electron_barrier_with_HSE06_edges_eV": 3.8, "ceramic_HSE06_gap_on_its_mesh_eV": 7.56, "barrier_range_over_the_middle_atoms_eV": 0.33, "barrier_definition": "The bulk's HSE06 conduction edge, lined up on the electrostatic potential at the slab's middle atoms, less the slab's r²SCAN+rVV10 Fermi level. The range is the span of those atoms' line-ups. That span is between single sites of a thin, relaxed slab, and isn't the mean's error. In 173 test designs the innermost atoms alone moved the mean by at most about 0.25 eV.", "bulk_HSE06_and_r2SCAN_edges_seconds_on_16_CPUs": 391, "crystals": ["LaPO₄ is indexed in P21/c, with a = 6.492 Å, b = 7.067 Å, c = 8.277 Å, β = 126.6°, as DFT relaxed it. It started from the Crystallography Open Database's entry 9001647, which PET-MAD relaxed first."], "structure_relaxed_by_PET_MAD": {"cell_angstrom": [[0.0, 7.067, 0.0], [-12.985, 0.0, 0.0], [0.0, 0.0, 32.324]], "elements": ["O", "O", "O", "O", "O", "O", "P", "P", "La", "La", "O", "O", "O", "O", "La", "La", "P", "P", "O", "O", "O", "O", "O", "O", "O", "O", "O", "O", "O", "O", "P", "P", "La", "La", "O", "O", "O", "O", "La", "La", "P", "P", "O", "O", "O", "O", "O", "O", "O", "O", "O", "O", "O", "O", "P", "P", "La", "La", "O", "O", "O", "O", "La", "La", "P", "P", "O", "O", "O", "O", "O", "O", "O", "O", "O", "O", "O", "O", "P", "P", "La", "La", "O", "O", "O", "O", "La", "La", "P", "P", "O", "O", "O", "O", "O", "O", "Ir", "Ir", "Ir", "Ir", "Ir", "Ir", "Ir", "Ir", "Ir", "Ir", "Ir", "Ir", "Ir", "Ir", "Ir", "Ir", "Ir", "Ir", "Ir", "Ir", "Ir", "Ir", "Ir", "Ir", "Ir", "Ir", "Ir", "Ir", "Ir", "Ir", "Ir", "Ir", "Ir", "Ir", "Ir", "Ir", "Ir", "Ir", "Ir", "Ir", "Ir", "Ir", "Ir", "Ir", "Ir", "Ir", "Ir", "Ir", "Ir", "Ir", "Ir", "Ir", "Ir", "Ir", "Ir", "Ir"], "positions_angstrom": [[-2.747, 4.569, 5.5], [-9.239, 4.569, 5.5], [-4.834, 5.979, 6.173], [-11.326, 5.979, 6.173], [-2.872, 1.461, 6.116], [-9.364, 1.461, 6.116], [-3.884, 4.799, 6.497], [-10.376, 4.799, 6.497], [-0.722, 4.774, 6.806], [-7.214, 4.774, 6.806], [-0.865, 0.094, 6.893], [-7.358, 0.094, 6.893], [-4.889, 3.61, 6.661], [-11.381, 3.61, 6.661], [-5.006, 1.177, 7.192], [-11.499, 1.177, 7.192], [-1.877, 1.218, 7.222], [-8.37, 1.218, 7.222], [-3.092, 5.051, 7.824], [-9.584, 5.051, 7.824], [-0.953, 2.432, 7.559], [-7.445, 2.432, 7.559], [-2.699, 0.913, 8.509], [-9.191, 0.913, 8.509], [-5.349, 6.437, 8.881], [-11.841, 6.437, 8.881], [-0.707, 4.799, 9.354], [-7.199, 4.799, 9.354], [-5.318, 2.118, 9.42], [-11.81, 2.118, 9.42], [-6.325, 5.946, 9.961], [-12.818, 5.946, 9.961], [-3.127, 5.952, 10.063], [-9.619, 5.952, 10.063], [-3.387, 3.492, 10.309], [-9.879, 3.492, 10.309], [-0.832, 7.02, 10.408], [-7.325, 7.02, 10.408], [-1.141, 2.402, 10.437], [-7.633, 2.402, 10.437], [-4.416, 2.398, 10.63], [-10.909, 2.398, 10.63], [-5.423, 5.467, 11.097], [-11.915, 5.467, 11.097], [-3.589, 1.175, 11.101], [-10.082, 1.175, 11.101], [-5.395, 2.762, 11.758], [-11.887, 2.762, 11.758], [-1.38, 4.312, 12.11], [-7.833, 4.309, 12.086], [-3.227, 5.874, 12.771], [-9.659, 5.882, 12.72], [-1.372, 1.563, 12.784], [-7.801, 1.575, 12.745], [-2.346, 4.687, 13.252], [-8.816, 4.676, 13.216], [-5.624, 4.651, 13.398], [-12.11, 4.667, 13.421], [-5.91, 0.053, 13.539], [-12.452, 0.053, 13.51], [-3.351, 3.575, 13.616], [-9.838, 3.576, 13.542], [-3.651, 1.111, 13.799], [-10.136, 1.101, 13.715], [-0.453, 1.152, 13.936], [-6.933, 1.142, 13.929], [-1.436, 5.05, 14.426], [-7.912, 4.991, 14.414], [-6.089, 2.308, 14.523], [-12.561, 2.319, 14.471], [-1.416, 0.723, 15.063], [-7.955, 0.645, 14.958], [-3.941, 6.177, 15.515], [-10.516, 6.174, 15.318], [-5.769, 4.742, 16.437], [-12.285, 4.676, 16.264], [-3.795, 1.971, 16.101], [-10.225, 2.03, 15.947], [-4.879, 5.982, 16.728], [-11.362, 5.886, 16.579], [-1.666, 5.918, 16.766], [-8.169, 5.951, 16.722], [-1.774, 3.422, 16.746], [-8.363, 3.518, 16.911], [-5.889, 7.124, 16.908], [-12.359, 7.026, 16.894], [-6.08, 2.432, 17.245], [-12.566, 2.335, 17.09], [-2.815, 2.388, 17.201], [-9.324, 2.343, 17.145], [-3.93, 5.852, 17.929], [-10.379, 5.64, 17.707], [-2.014, 1.186, 17.773], [-8.398, 1.195, 17.564], [-3.763, 3.032, 18.233], [-10.424, 2.639, 18.195], [-14.232, 5.45, 20.261], [-13.333, 10.011, 20.278], [-12.434, 7.457, 20.292], [-17.054, 5.979, 20.17], [-16.177, 3.41, 20.252], [-15.11, 7.973, 20.23], [-19.868, 6.446, 20.286], [-18.971, 3.929, 20.304], [-18.089, 8.463, 20.326], [-22.612, 6.945, 20.33], [-21.655, 4.463, 20.308], [-20.752, 8.984, 20.312], [-24.503, 4.972, 20.302], [-23.516, 9.505, 20.271], [-13.976, 6.992, 22.453], [-13.016, 4.469, 22.459], [-12.082, 9.013, 22.432], [-16.705, 7.468, 22.407], [-15.821, 4.946, 22.392], [-14.893, 9.52, 22.433], [-19.514, 7.983, 22.481], [-18.556, 5.482, 22.449], [-17.668, 10.009, 22.463], [-22.326, 8.497, 22.456], [-21.361, 5.974, 22.479], [-20.446, 3.446, 22.472], [-24.16, 6.481, 22.477], [-23.224, 3.955, 22.454], [-13.628, 8.523, 24.611], [-12.701, 5.999, 24.611], [-11.773, 3.475, 24.611], [-16.411, 9.028, 24.611], [-15.483, 6.504, 24.611], [-14.556, 3.98, 24.611], [-19.193, 9.532, 24.611], [-18.266, 7.009, 24.611], [-17.338, 4.485, 24.611], [-21.975, 10.037, 24.611], [-21.048, 7.513, 24.611], [-20.12, 4.99, 24.611], [-23.83, 8.018, 24.611], [-22.903, 5.494, 24.611], [-14.246, 5.494, 26.824], [-13.319, 10.037, 26.824], [-12.392, 7.513, 26.824], [-17.029, 5.999, 26.824], [-16.101, 3.475, 26.824], [-15.174, 8.018, 26.824], [-19.811, 6.504, 26.824], [-18.884, 3.98, 26.824], [-17.956, 8.523, 26.824], [-22.594, 7.009, 26.824], [-21.666, 4.485, 26.824], [-20.739, 9.028, 26.824], [-24.449, 4.99, 26.824], [-23.521, 9.532, 26.824]]}, "structure_relaxed_by_DFT": {"cell_angstrom": [[0.0, 7.067, 0.0], [-12.985, 0.0, 0.0], [0.0, 0.0, 32.324]], "elements": ["O", "O", "O", "O", "O", "O", "P", "P", "La", "La", "O", "O", "O", "O", "La", "La", "P", "P", "O", "O", "O", "O", "O", "O", "O", "O", "O", "O", "O", "O", "P", "P", "La", "La", "O", "O", "O", "O", "La", "La", "P", "P", "O", "O", "O", "O", "O", "O", "O", "O", "O", "O", "O", "O", "P", "P", "La", "La", "O", "O", "O", "O", "La", "La", "P", "P", "O", "O", "O", "O", "O", "O", "O", "O", "O", "O", "O", "O", "P", "P", "La", "La", "O", "O", "O", "O", "La", "La", "P", "P", "O", "O", "O", "O", "O", "O", "Ir", "Ir", "Ir", "Ir", "Ir", "Ir", "Ir", "Ir", "Ir", "Ir", "Ir", "Ir", "Ir", "Ir", "Ir", "Ir", "Ir", "Ir", "Ir", "Ir", "Ir", "Ir", "Ir", "Ir", "Ir", "Ir", "Ir", "Ir", "Ir", "Ir", "Ir", "Ir", "Ir", "Ir", "Ir", "Ir", "Ir", "Ir", "Ir", "Ir", "Ir", "Ir", "Ir", "Ir", "Ir", "Ir", "Ir", "Ir", "Ir", "Ir", "Ir", "Ir", "Ir", "Ir", "Ir", "Ir"], "positions_angstrom": [[-2.747, 4.569, 5.5], [-9.239, 4.569, 5.5], [-4.834, 5.979, 6.173], [-11.326, 5.979, 6.173], [-2.872, 1.461, 6.116], [-9.364, 1.461, 6.116], [-3.884, 4.799, 6.497], [-10.376, 4.799, 6.497], [-0.722, 4.774, 6.806], [-7.214, 4.774, 6.806], [-0.865, 0.094, 6.893], [-7.358, 0.094, 6.893], [-4.889, 3.61, 6.661], [-11.381, 3.61, 6.661], [-5.006, 1.177, 7.192], [-11.499, 1.177, 7.192], [-1.877, 1.218, 7.222], [-8.37, 1.218, 7.222], [-3.092, 5.051, 7.824], [-9.584, 5.051, 7.824], [-0.953, 2.432, 7.559], [-7.445, 2.432, 7.559], [-2.699, 0.913, 8.509], [-9.191, 0.913, 8.509], [-5.349, 6.437, 8.881], [-11.841, 6.437, 8.881], [-0.707, 4.799, 9.354], [-7.199, 4.799, 9.354], [-5.318, 2.118, 9.42], [-11.81, 2.118, 9.42], [-6.325, 5.946, 9.961], [-12.818, 5.946, 9.961], [-3.127, 5.952, 10.063], [-9.619, 5.952, 10.063], [-3.387, 3.492, 10.309], [-9.879, 3.492, 10.309], [-0.832, 7.02, 10.408], [-7.325, 7.02, 10.408], [-1.141, 2.402, 10.437], [-7.633, 2.402, 10.437], [-4.416, 2.398, 10.63], [-10.909, 2.398, 10.63], [-5.423, 5.467, 11.097], [-11.915, 5.467, 11.097], [-3.589, 1.175, 11.101], [-10.082, 1.175, 11.101], [-5.395, 2.762, 11.758], [-11.887, 2.762, 11.758], [-1.377, 4.319, 12.102], [-7.834, 4.317, 12.075], [-3.222, 5.883, 12.768], [-9.659, 5.895, 12.718], [-1.367, 1.565, 12.765], [-7.805, 1.58, 12.729], [-2.34, 4.694, 13.246], [-8.813, 4.689, 13.207], [-5.621, 4.66, 13.391], [-12.116, 4.672, 13.412], [-5.91, 0.064, 13.536], [-12.444, 0.061, 13.514], [-3.344, 3.583, 13.61], [-9.833, 3.59, 13.539], [-3.644, 1.119, 13.795], [-10.134, 1.116, 13.716], [-0.452, 1.16, 13.924], [-6.93, 1.16, 13.913], [-1.427, 5.056, 14.421], [-7.903, 5.008, 14.402], [-6.083, 2.33, 14.496], [-12.564, 2.333, 14.457], [-1.421, 0.729, 15.048], [-7.948, 0.68, 14.959], [-3.931, 6.19, 15.505], [-10.484, 6.199, 15.327], [-5.759, 4.75, 16.418], [-12.27, 4.696, 16.243], [-3.8, 1.985, 16.085], [-10.234, 2.043, 15.945], [-4.871, 5.991, 16.715], [-11.35, 5.906, 16.575], [-1.662, 5.932, 16.747], [-8.174, 5.965, 16.672], [-1.776, 3.432, 16.716], [-8.365, 3.53, 16.887], [-5.887, 7.129, 16.892], [-12.351, 7.046, 16.881], [-6.074, 2.441, 17.223], [-12.566, 2.358, 17.093], [-2.815, 2.401, 17.179], [-9.329, 2.361, 17.138], [-3.924, 5.855, 17.919], [-10.38, 5.653, 17.714], [-2.023, 1.197, 17.755], [-8.419, 1.209, 17.582], [-3.754, 3.044, 18.218], [-10.427, 2.678, 18.189], [-14.222, 5.431, 20.211], [-13.328, 10.005, 20.227], [-12.431, 7.454, 20.244], [-17.095, 5.953, 20.154], [-16.178, 3.394, 20.227], [-15.125, 7.956, 20.192], [-19.874, 6.446, 20.244], [-18.973, 3.928, 20.254], [-18.092, 8.451, 20.276], [-22.615, 6.924, 20.28], [-21.654, 4.441, 20.274], [-20.763, 8.968, 20.265], [-24.51, 4.965, 20.254], [-23.533, 9.492, 20.244], [-13.978, 6.986, 22.391], [-13.002, 4.458, 22.411], [-12.083, 9.002, 22.379], [-16.702, 7.478, 22.352], [-15.815, 4.948, 22.344], [-14.897, 9.51, 22.379], [-19.518, 7.981, 22.427], [-18.538, 5.472, 22.386], [-17.658, 10.004, 22.399], [-22.323, 8.496, 22.407], [-21.374, 5.973, 22.424], [-20.442, 3.434, 22.426], [-24.153, 6.474, 22.419], [-23.222, 3.952, 22.398], [-13.626, 8.518, 24.558], [-12.699, 5.994, 24.558], [-11.772, 3.471, 24.558], [-16.409, 9.023, 24.558], [-15.481, 6.499, 24.558], [-14.554, 3.975, 24.558], [-19.191, 9.528, 24.558], [-18.264, 7.004, 24.558], [-17.336, 4.48, 24.558], [-21.974, 10.033, 24.558], [-21.046, 7.509, 24.558], [-20.119, 4.985, 24.558], [-23.829, 8.014, 24.558], [-22.901, 5.49, 24.558], [-14.245, 5.49, 26.771], [-13.317, 10.033, 26.771], [-12.39, 7.509, 26.771], [-17.027, 5.994, 26.771], [-16.1, 3.47, 26.771], [-15.172, 8.014, 26.771], [-19.81, 6.499, 26.771], [-18.882, 3.975, 26.771], [-17.955, 8.518, 26.771], [-22.592, 7.004, 26.771], [-21.665, 4.48, 26.771], [-20.737, 9.023, 26.771], [-24.447, 4.985, 26.771], [-23.52, 9.528, 26.771]]}, "run_times": ["search of a film's placings with PET-MAD (152 atoms): 220 s on 16 vCPUs (AMD EPYC).", "r²SCAN+rVV10 relaxation of a slab, 5 runs (56 to 152 atoms): 38 to 636 s each on 16 vCPUs (AMD EPYC, Intel Xeon).", "r²SCAN+rVV10 levels of a slab (152 atoms): 117 s on 16 vCPUs (AMD EPYC)."]}